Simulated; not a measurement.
{"formula": "BaNd2CoO5", "space_group": "Immm", "property": "magnetic ground state among collinear orders", "method": {"name": "r²SCAN+U (U = 2.3 eV on Co)", "program": "our DFT code", "known_error": "On oxides and halides with a U in our tests, it told rightly whether a magnet has a net moment or is an antiferromagnet in 158 of 184, missed measured ordered moments by 0.3 μB on average, and gave an order to 10 of 11 that really have none. Its competing phases and elements may have used one too. Put on one zero, their energies agreed within 0.13 meV per atom in nine of ten, but about one magnetic run in fifty ended in another state."}, "notes": ["The moments are spins alone, and a site's is that within a sphere whose radius is about 0.4 of its atom's shortest bond.", "A label such as O2 counts that element's sites, in the structure's order.", "Nd is calculated as trivalent, with its 4f electrons held in the core, so their moment and levels are left out. Its PAW file is pslibrary's, regenerated with an added f projector that was set by agreement with VASP.", "In our tests on oxides, the gap in r²SCAN with a U missed measured ones by 0.5 eV on average, and was about as often too wide as too narrow."], "caution": "Some of these results are doubtful; see the notes after them.", "structure": {"cell": {"a": 3.818, "b": 5.963, "c": 11.87}, "sites": [["Ba", "2a", 0, 0, 0], ["Nd", "4j", 0.5, 0, 0.2971], ["Co", "2c", 0.5, 0.5, 0], ["O", "2d", 0.5, 0, 0.5], ["O", "8l", 0, 0.2428, 0.3543]], "relaxed_in": "r²SCAN+U (U = 2.3 eV on Co)", "starting_structure": "a measured one from the Crystallography Open Database"}, "values": {"magnetic_order_without_4f_moments": "antiferromagnetic", "kind_of_order_is_decided_in_this_method": true, "net_moment_without_4f_moments_μB_per_formula_unit": 0.0, "site_moments_without_4f_moments_μB": {"Co": [2.47, -2.47], "O2": [0.04, -0.04]}, "list_of_orders": [{"order": "the ground state's order (spins opposed in all of the Co–Co pairs at 3.82 Å, none at 5.96 Å and half at 6.91 Å)", "energy_meV_per_magnetic_atom": -50}, {"order": "spins opposed in all of the Co–Co pairs at 3.82 Å, all at 5.96 Å and half at 6.91 Å", "energy_meV_per_magnetic_atom": -50}, {"order": "spins opposed in none of the Co–Co pairs at 3.82 Å, none at 5.96 Å and all at 6.91 Å", "energy_meV_per_magnetic_atom": -0.4}, {"order": "spins opposed in none of the Co–Co pairs at 3.82 Å, all at 5.96 Å and half at 6.91 Å", "energy_meV_per_magnetic_atom": -0.3}, {"order": "parallel spins", "energy_meV_per_magnetic_atom": 0}]}, "ground_state": {"method": "r²SCAN+U", "program": "our DFT code", "energy_above_hull_meV_per_atom": 0}, "notes_on_the_results": {"notes": ["By their coarse meshes of k-points, the list's energies can be several meV off.", "Spins are opposed in all of the Co–Co pairs at 3.82 Å. The spins form alternating (101) layers, 3.6 Å apart. The pairs that O bridges at over 140° are Co–O–Co at 3.82 Å (180°), all opposed.", "This is the lowest state found from six collinear starts. The list's distances and energies, per Co, are from rougher runs with fewer k-points, on the structure relaxed from parallel spins. With the two compared states relaxed and with the full k-points, this state lies 51 meV per Co below parallel spins. The list leaves out the state without moments, which lies at +2030.", "The electrons with a U may settle in several states, and this is the lowest that a search found in this cell."]}}